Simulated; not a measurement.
{"formula": "Rb2SrBr4", "space_group": "Pbam", "property": "relaxed structure and formation energy", "method": {"name": "r²SCAN+rVV10", "program": "dft"}, "notes": ["A learned potential took the relaxation's first steps, and DFT finished it. No distortion of lower symmetry was looked for, except any that an order of spins or orbitals brings, so the crystal may be unstable against one.", "The hull is built from a list of measured and predicted phases of these elements, in the same method. Most of those were relaxed by a learned potential and then loosely by DFT, which in a few left the potential's cell as it was.", "A label such as Br1 counts that element's sites, in the structure's order.", "The formation energy is relative to bcc Rb, fcc Sr (ferromagnetic in r²SCAN+rVV10, unlike the real metal; the moments lower that metal by about 8 meV per Sr atom) and solid Br₂.", "Our list of phases has no other structure of this formula, so none was compared.", "The gap of a halide in r²SCAN+rVV10 is typically 25 to 35% too narrow, by our tests."], "values": {"formation_energy_eV_per_atom": -2.179, "energy_above_hull_meV_per_atom": 12, "cohesive_energy_eV_per_atom": 3.54, "band_gap_eV": 4.79, "gap_is_direct": true, "least_direct_gap_eV": 4.79, "density_g_per_cm3": 3.58, "volume_Å3_per_atom": 38.36, "magnetic_order": "none", "dimensions_of_bonding": 3, "is_polar": false, "nearest_neighbours_Å": {"Sr–Br": 2.99, "Rb–Br": 3.37}, "neighbours": {"Rb": "7 Br at 3.37 to 3.79 Å", "Sr": "6 Br (2 at 2.99 and 4 at 3.10 Å) [SrBr₆ octahedron, angles 81 to 99°]", "Br1": "2 Sr at 3.10 Å (99° apart) and 3 Rb (1 at 3.49, 1 at 3.54 and 1 at 3.79 Å)", "Br2": "1 Sr at 2.99 Å and 4 Rb at 3.37 Å"}, "lowest_mixture_of_other_formulas": [{"formula": "RbSr2Br5", "space_group": "P2_1/c", "share_of_atoms": 0.571, "formation_energy_eV_per_atom": -2.347, "structure_is_from": "the Materials Project"}, {"formula": "RbBr", "space_group": "Pm-3m", "share_of_atoms": 0.429, "formation_energy_eV_per_atom": -1.985, "structure_is_from": "the Materials Project"}], "energy_above_that_mixture_meV_per_atom": 12}, "structure": {"cell": {"a": 8.459, "b": 13.444, "c": 4.723}, "sites": [["Rb", "4g", 0.0806, 0.3194, 0], ["Sr", "2b", 0, 0, 0.5], ["Br", "4g", 0.2225, 0.052, 0], ["Br", "4h", 0.138, 0.7951, 0.5]], "relaxed_in": "r²SCAN+rVV10", "before_relaxation": {"source": "a calculated one from the Alexandria database", "space_group": "Pbam", "cell": {"a": 8.569, "b": 14.145, "c": 4.77}, "sites": [["Rb", "4g", 0.0782, 0.3188, 0], ["Sr", "2b", 0, 0, 0.5], ["Br", "4g", 0.2245, 0.047, 0], ["Br", "4h", 0.1337, 0.8016, 0.5]]}}, "notes_on_the_results": {"notes": ["Through its 6 Br, Sr shares edges with 2 Sr. That count leaves out Rb.", "The RbBr in the mixture lies 3 meV per atom below its usual form, which is in space group Fm-3m (COD 9009737).", "The relaxed crystal is itself among the listed phases, one from Alexandria.", "No moments survive from a start with parallel spins.", "The band gap is direct, at Γ."], "on_the_method": {"known_error": "On compounds with a large volume per atom in our tests, it missed measured formation enthalpies by 0.06 eV per atom and volumes by 1.7% on average. Its competing phases and elements may have used any of our builds. Put on one zero, their energies agreed within 0.13 meV per atom in nine of ten, but about one magnetic run in fifty ended in another state."}}, "run_times": {"relaxation_and_ground_state": ["The learned potential PET-MAD, first guess at the structure, which DFT may not use (14 atoms): 10 s on 4 vCPUs (AMD EPYC).", "r²SCAN+rVV10 single point (14 atoms, 24 k-points, spin-polarised): 21 s on 4 vCPUs (Intel Xeon).", "r²SCAN+rVV10 relaxation, 2 runs (14 atoms): 10 s (24 k-points, 5 steps) and 25 s (72 k-points, 2 steps) on 16 vCPUs (Intel Xeon).", "r²SCAN+rVV10 single point with band energies, 2 runs (14 atoms, 24 k-points): 12 s (bands at 19 k-points) and 18 s (bands at 86 k-points) on 16 vCPUs (Intel Xeon).", "Together these used 19 vCPU-minutes."]}}